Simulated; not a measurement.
{"formula": "Zr2Fe2Al", "space_group": "Cmmm", "property": "magnetic ground state among collinear orders", "method": {"name": "r²SCAN", "program": "dft", "known_error": "On metals of V to Ni other than oxides and halides in our tests, it told rightly whether a magnet has a net moment or is an antiferromagnet in 82 of 96, made strong magnets' net moments 14% too large on average, and gave moments to 13 of 22 that have no magnetic order. Its competing phases and elements may have used any of our builds. Put on one zero, their energies agreed within 0.13 meV per atom in nine of ten, but about one magnetic run in fifty ended in another state."}, "notes": ["The moments are spins alone, and a site's is that within a sphere whose radius is about 0.4 of its atom's shortest bond.", "Moments that are too large can reverse the polarisation's sign, as they do in iron.", "r²SCAN puts the magnetic metals Cr, Fe and Co too low in energy beside many of their compounds, so one that has been made can seem unstable, most of all where that element is among its competing phases.", "In our tests r²SCAN made most magnetic metals' net moments too large, a few by over half. A weak moment can be several times too large, and even a large one may not be real."], "caution": "Some of these results are doubtful; see the notes after them.", "values": {"magnetic_order": "ferromagnetic", "kind_of_order_is_decided_in_this_method": true, "net_moment_μB_per_formula_unit": 3.23, "magnetisation_T": 0.44, "site_moments_μB": {"Zr": -0.3, "Fe": 2.22}, "spin_polarisation_at_fermi_level_percent": -12, "list_of_orders": [{"order": "parallel spins", "energy_meV_per_magnetic_atom": 0}, {"order": "spins opposed in none of the Fe–Fe pairs at 2.34 Å, none at 3.46 Å and all at 5.35 Å", "energy_meV_per_magnetic_atom": 10.6}, {"order": "spins opposed in 1/4 of the Fe–Fe pairs at 2.34 Å, none at 3.46 Å and all at 5.35 Å", "energy_meV_per_magnetic_atom": 99}, {"order": "spins opposed in half of the Fe–Fe pairs at 2.34 Å, none at 3.46 Å and none at 5.35 Å", "energy_meV_per_magnetic_atom": 137}, {"order": "spins opposed in all of the Fe–Fe pairs at 2.34 Å, none at 3.46 Å and none at 5.35 Å", "energy_meV_per_magnetic_atom": 157}]}, "structure": {"cell": {"a": 3.616, "b": 13.663, "c": 3.463}, "sites": [["Zr", "4i", 0, 0.1269, 0], ["Fe", "4j", 0, 0.3041, 0.5], ["Al", "2c", 0.5, 0, 0.5]], "relaxed_in": "r²SCAN", "starting_structure": "a guess, made by putting other elements into a structure that a learned potential had relaxed, and scaling its cell"}, "ground_state": {"method": "r²SCAN", "program": "dft", "energy_above_hull_meV_per_atom": 169}, "notes_on_the_results": {"notes": ["By their coarse meshes of k-points, the list's energies can be several meV off.", "The polarisation is averaged over about 0.1 eV, and is negative since it favours the minority spin.", "The opposed moments on Zr are too small to count in the order's name, and over 0.5 μB they would make it ferrimagnetic.", "This is the lowest state found from 24 collinear starts. The list's distances and energies, per Fe, are from rougher runs with fewer k-points, on the structure relaxed from parallel spins. With the two compared states relaxed and with the full k-points, the best other state lies 9.7 meV per Fe higher. The list leaves out further states, from +139 up."]}}